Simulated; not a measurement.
{"formula": "InB4O7", "space_group": "Pmn2_1", "property": "electric field gradients and quadrupole couplings", "method": {"name": "r²SCAN", "program": "dft", "known_error": "In our tests on 74 crystals, none a known magnet or with a U, 83 quadrupole couplings lay typically 10% from the measured ones, but small ones can be far off, and in four salts with nearly degenerate d orbitals Fe's Mössbauer splittings were mostly 1.6 to 3 times too large."}, "notes": ["The gradients are for atoms at rest. Vzz is the tensor's principal value of largest size. A coupling is the size of eQVzz/h, for the isotope's tabulated quadrupole moment Q (Stone, IAEA, INDC(NDS)-0833, 2021). A site's number counts its element's sites in the structure's order.", "Spin–orbit coupling is left out, which can move the gradients at and beside In. In our tests it moved some heavy elements' by next to nothing, and Bi's in Bi₂Se₃ by over half.", "The gradients are those of the magnetic state, whose order, uneven filling of the orbitals or slight distortion can give a site a gradient or an asymmetry that the structure's symmetry forbids. Where it makes a site's atoms differ, the largest is given. An NQR line leaves out the hyperfine field of that order, which would split it.", "The remaining notes are on the crystal's structure and ground state.", "r²SCAN can choose the wrong magnetic order, or give one to a crystal that really has none."], "caution": "Some of these results are doubtful; see the notes after them.", "values": {"sites": {"In": {"Vzz_1e21_V_per_m2": -9.55, "asymmetry": 0.63, "Vzz_axis": "at 25° to its shortest bond (to O)", "isotope": "115In", "quadrupole_coupling_size_MHz": 178, "highest_NQR_line_MHz": 28.7}, "B1": {"Vzz_1e21_V_per_m2": 0.87, "asymmetry": 0.31, "isotope": "11B", "quadrupole_coupling_size_MHz": 0.852, "highest_NQR_line_MHz": 0.433}, "B2": {"Vzz_1e21_V_per_m2": -0.86, "asymmetry": 0.75, "isotope": "11B", "quadrupole_coupling_size_MHz": 0.849, "highest_NQR_line_MHz": 0.463}, "O1": {"Vzz_1e21_V_per_m2": -10.8, "asymmetry": 0.75, "isotope": "17O", "quadrupole_coupling_size_MHz": 6.71, "highest_NQR_line_MHz": 1.85}, "O2": {"Vzz_1e21_V_per_m2": 9.04, "asymmetry": 0.49, "isotope": "17O", "quadrupole_coupling_size_MHz": 5.59, "highest_NQR_line_MHz": 1.61}, "O3": {"Vzz_1e21_V_per_m2": -9.16, "asymmetry": 0.88, "isotope": "17O", "quadrupole_coupling_size_MHz": 5.67, "highest_NQR_line_MHz": 1.53}, "O4": {"Vzz_1e21_V_per_m2": -12.2, "asymmetry": 0.14, "isotope": "17O", "quadrupole_coupling_size_MHz": 7.53, "highest_NQR_line_MHz": 2.25}}}, "structure": {"cell": {"a": 10.82, "b": 4.431, "c": 4.216}, "sites": [["In", "2a", 0, 0.1582, 0], ["B", "4b", 0.122, 0.6712, 0.4372], ["B", "4b", 0.2487, 0.825, 0.9085], ["O", "2a", 0, 0.767, 0.3272], ["O", "4b", 0.1364, 0.7303, 0.7692], ["O", "4b", 0.1426, 0.357, 0.3552], ["O", "4b", 0.2199, 0.8688, 0.2636]], "relaxed_in": "r²SCAN", "starting_structure": "a calculated one from the Alexandria database"}, "ground_state": {"method": "r²SCAN", "program": "dft", "energy_above_hull_meV_per_atom": 76, "magnetic_order": "antiferromagnetic"}, "notes_on_the_results": {"notes": ["By Löwdin's projections, In's p orbital along the axis of Vzz holds 0.37 electrons, and the two across it 0.28 each on average. These counts move charge from anions to cations, so they compare only between sites with like neighbours, and to about 0.03 electron. In our tests an imbalance of under 0.2 electron followed the gradient poorly.", "Where the asymmetry is near 1, Vzz's sign and axis say little.", "The remaining notes are on the crystal's structure and ground state.", "Where a spin is spread over several atoms, as here, the gap in r²SCAN was typically about half of HSE06's in our tests."]}, "run_times": {"this_property": ["r²SCAN single point with electric field gradients (48 atoms, 108 k-points, spin-polarised): 37 s on 16 vCPUs (AMD EPYC).", "r²SCAN single point (48 atoms, 108 k-points, spin-polarised): 44 s on 16 vCPUs (AMD EPYC).", "Together these used 22 vCPU-minutes."]}}